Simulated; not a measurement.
{"formula": "C26H20Mn2N4O12P2", "space_group": "P-1", "property": "band gap", "method": {"name": "HSE06, without phonons or spin–orbit coupling", "program": "dft", "known_error": "In our tests on eight chalcogenides of divalent manganese, HSE06 missed the measured gap by 0.3 eV on average, and was about 1 eV too narrow in the one oxide."}, "notes": ["Excitations within a partly filled d shell can absorb light far below this gap.", "Coordinates of k are in the reciprocal axes of the conventional cell.", "The remaining notes are on the crystal's structure and ground state.", "r²SCAN+rVV10 can choose the wrong magnetic order, or give one to a crystal that really has none."], "values": {"band_gap_eV": 2.88, "gap_type": "indirect, but nearly direct", "valence_top_at": "zone-boundary point k = (0, 0, 0.5)", "conduction_bottom_at": "zone-boundary point k = (0, 0.5, −0.5)", "least_direct_gap_eV": 2.89, "least_direct_gap_at": "zone-boundary point k = (0, 0.5, 0)"}, "structure": {"cell": {"a": 7.606, "b": 9.397, "c": 10.616, "alpha": 113.85, "beta": 91.49, "gamma": 102.43}, "sites": [["N", "2i", 0.1005, 0.2005, 0.3079], ["N", "2i", 0.3286, 0.3821, 0.2077], ["H", "2i", 0.0198, 0.3663, 0.6948], ["H", "2i", 0.0787, 1.0096, 0.7188], ["H", "2i", 0.1363, 0.9106, 0.47], ["H", "2i", 0.1464, 0.5303, 0.9395], ["H", "2i", 0.2253, 0.6314, 0.7335], ["H", "2i", 0.2904, 0.8918, 0.2084], ["H", "2i", 0.3843, 0.3028, 0.811], ["H", "2i", 0.4245, 0.7991, 0.6397], ["H", "2i", 0.4355, 0.1725, 0.5622], ["H", "2i", 0.4602, 0.4082, 0.05], ["Mn", "2i", 0.1923, 0.1236, 0.0964], ["C", "2i", 0.0119, 0.889, 0.644], ["C", "2i", 0.041, 0.3212, 0.5864], ["C", "2i", 0.0445, 0.833, 0.5051], ["C", "2i", 0.1567, 0.4207, 0.5377], ["C", "2i", 0.1826, 0.3539, 0.3961], ["C", "2i", 0.2469, 0.5835, 0.625], ["C", "2i", 0.3008, 0.4507, 0.3421], ["C", "2i", 0.3561, 0.6756, 0.5729], ["C", "2i", 0.3853, 0.6121, 0.4306], ["C", "2i", 0.4393, 0.4699, 0.1572], ["C", "2i", 0.4741, 0.3681, 0.7641], ["C", "2i", 0.4847, 0.0162, 0.9349], ["C", "2i", 0.4981, 0.7027, 0.3726], ["P", "2i", 0.0529, 0.7416, 0.0668], ["O", "2i", 0.0266, 0.881, 0.0346], ["O", "2i", 0.1185, 0.3608, 0.9191], ["O", "2i", 0.1601, 0.6462, 0.9508], ["O", "2i", 0.1809, 0.8145, 0.2103], ["O", "2i", 0.3614, 0.0826, 0.9291], ["O", "2i", 0.4106, 0.0287, 0.1559]], "relaxed_in": "r²SCAN+rVV10", "starting_structure": "a measured one from the Crystallography Open Database"}, "ground_state": {"method": "r²SCAN+rVV10", "program": "dft", "energy_above_hull_meV_per_atom": 177, "band_gap_eV": 1.27, "magnetic_order": "antiferromagnetic"}, "run_times": {"this_property": ["HSE06 single point with band energies (66 atoms, 12 k-points, bands at 6 k-points, spin-polarised): 2.4 min on 32 vCPUs (AMD EPYC)."]}}